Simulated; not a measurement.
{"formula": "Nb4Ru4Ir5", "space_group": "I4/m", "property": "electric field gradients and quadrupole couplings", "method": {"name": "r²SCAN", "program": "dft", "known_error": "In our tests on 74 crystals, 83 quadrupole couplings of various elements lay typically 10% from the measured ones, and within 25% four times in five, though small ones can be far off."}, "notes": ["Spin–orbit coupling is left out, which can move the gradients at and beside Ir. In our tests it moved some heavy elements' by next to nothing, and Bi's in Bi₂Se₃ by over half."], "caution": "Some of these results are doubtful; see the notes after them.", "structure": {"cell": {"a": 10.039, "c": 3.89}, "sites": [["Nb", "8h", 0.1367, 0.2307, 0], ["Ru", "8h", 0.0768, 0.6057, 0], ["Ir", "2a", 0, 0, 0], ["Ir", "8h", 0.3081, 0.4569, 0]], "relaxed_in": "r²SCAN", "starting_structure": "a calculated one from the Alexandria database"}, "values": {"sites": null}, "ground_state": {"method": "r²SCAN", "program": "dft", "energy_above_hull_meV_per_atom": 84, "magnetic_order": "none"}, "notes_on_the_results": {"notes": ["The gradients are for atoms at rest. Vzz is the tensor's principal value of largest size, in 10²¹ V/m², and η its asymmetry. C_Q is the size of eQVzz/h, for ¹⁹¹Ir, which has spin 3/2 and Q = +816 mb (Stone, IAEA, INDC(NDS)-0833, 2021). A site's number counts its element's sites in the structure's order. None is given as a value, since a gradient at Ir didn't settle.", "The gradient at Ir1 didn't settle, since its Vzz of about −0.34 changes by 0.13 on a coarser mesh of k-points.", "At Ir2, Vzz = +6.34 at right angles to c and η = 0.42, so ¹⁹¹Ir has C_Q = 125 MHz and its NQR line at 64.4 MHz.", "By Löwdin's projections, Ir2's d orbitals hold 7.88 electrons, and dxy + dx²−y² − (dxz + dyz)/2 − dz² is +0.02, with z along the axis of Vzz. These counts move charge from anions to cations, so they compare only between sites with like neighbours, and to about 0.03 electron. A positive imbalance makes Vzz more positive, but uneven p orbitals, which aren't counted, often outweigh it.", "Vzz at other sites: Nb −2.03, Ru −3.06.", "At another element's site that isn't called unsure, a coarser mesh of k-points may change the gradient by up to a quarter, or by 0.04 × 10²¹ V/m² where it is small."]}, "run_times": {"this_property": ["r²SCAN single point with electric field gradients, 2 runs (13 atoms, 800 eV cutoff): 53 s (648 k-points) and 76 s (1,029 k-points) on 16 vCPUs (Intel Xeon).", "r²SCAN single point (13 atoms, 648 k-points): 11 s on 16 vCPUs (AMD EPYC).", "Together these used 37 vCPU-minutes."]}}